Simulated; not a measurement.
{"formula": "TaRu2Zn", "space_group": "P4/mmm", "property": "relaxed structure and formation energy", "method": {"name": "r²SCAN", "program": "dft", "known_error": "On alloys and other crystals with few anions or none in our tests, it missed measured formation enthalpies by 0.05 eV per atom and volumes by 1.5% on average. Its competing phases and elements may have used one too. Put on one zero, their energies agreed within 0.13 meV per atom in nine of ten, but about one magnetic run in fifty ended in another state."}, "notes": ["A learned potential took the relaxation's first steps, and DFT finished it. No distortion of lower symmetry was looked for, except any that an order of spins or orbitals brings, so the crystal may be unstable against one.", "The values with spin–orbit coupling rest on a further run, with no atom moved. All the others leave it out.", "The hull is built from a list of measured and predicted phases of these elements, in the same method. Most of those were relaxed by a learned potential and then loosely by DFT, which in a few left the potential's cell as it was.", "In our tests the cohesive energies of 22 transition metals missed by 0.4 eV per atom on average, and a compound carries its elements' errors in proportion.", "The states at the Fermi level are averaged over about 0.1 eV.", "The formation energy is relative to bcc Ta, hcp Ru and hcp Zn."], "structure": {"cell": {"a": 3.125, "c": 5.944}, "sites": [["Ta", "1a", 0, 0, 0], ["Ru", "2h", 0.5, 0.5, 0.2563], ["Zn", "1b", 0, 0, 0.5]], "relaxed_in": "r²SCAN", "before_relaxation": {"source": "a calculated one from the Open Quantum Materials Database", "space_group": "P4/mmm", "cell": {"a": 3.149, "c": 5.992}, "sites": [["Ta", "1a", 0, 0, 0], ["Ru", "2h", 0.5, 0.5, 0.2553], ["Zn", "1b", 0, 0, 0.5]]}}, "values": {"formation_energy_eV_per_atom": -0.408, "energy_above_hull_meV_per_atom": 0, "cohesive_energy_eV_per_atom": 5.91, "band_gap_eV": 0.0, "states_at_fermi_level_per_eV_per_atom": 0.5, "unenhanced_sommerfeld_coefficient_mJ_per_K2_per_mol_of_atoms": 1.17, "density_g_per_cm3": 12.83, "volume_Å3_per_atom": 14.51, "magnetic_order": "none", "formation_energy_with_spin_orbit_eV_per_atom": -0.412, "band_gap_with_spin_orbit_eV": 0.0, "states_at_fermi_level_with_spin_orbit_per_eV_per_atom": 0.51, "dimensions_of_bonding": 3, "is_polar": false, "nearest_neighbours_Å": {"Ru–Zn": 2.64, "Ta–Ru": 2.68}, "neighbours": {"Ta": "8 Ru at 2.68 Å, 2 Zn at 2.97 Å and 4 Ta at 3.12 Å", "Ru": "4 Zn at 2.64 Å, 4 Ta at 2.68 Å and 6 Ru (1 at 2.90, 1 at 3.05 and 4 at 3.12 Å)", "Zn": "8 Ru at 2.64 Å and 2 Ta at 2.97 Å"}, "shortest_distances_of_other_pairs_Å": {"Zn–Zn": 3.12}, "lowest_mixture_of_other_formulas": [{"formula": "Ta2Ru3Zn", "space_group": "P4/mmm", "share_of_atoms": 0.75, "formation_energy_eV_per_atom": -0.466, "structure_is_from": "Alexandria"}, {"formula": "RuZn3", "space_group": "I4/mmm", "share_of_atoms": 0.167, "formation_energy_eV_per_atom": -0.175, "structure_is_from": "the Materials Project"}, {"formula": "Ru", "share_of_atoms": 0.083}], "energy_above_that_mixture_meV_per_atom": -29}, "notes_on_the_results": {"notes": ["Another structure of this formula, one from the Materials Project in space group Fm-3m, lies 9 meV per atom above the crystal.", "The relaxed crystal is itself among the listed phases, one from OQMD.", "No lower state came from starting with parallel spins."]}, "run_times": {"relaxation_and_ground_state": ["The learned potential PET-MAD, first guess at the structure, which DFT may not use (4 atoms): 11 s on 4 vCPUs (AMD EPYC).", "r²SCAN single point, 4 runs (4 atoms): from 7 s (150 k-points, spin-polarised) to 9 s (512 k-points, spin-polarised, light settings) on 4 vCPUs (AMD EPYC), summing to 32 s.", "r²SCAN relaxation (4 atoms, 648 k-points, 5 steps): 10 s on 4 vCPUs (AMD EPYC).", "r²SCAN relaxation (4 atoms, 3,584 k-points, 5 steps): 13 s on 16 vCPUs (AMD EPYC).", "r²SCAN single point with band energies (4 atoms, 810 k-points, bands at 337 k-points): 12 s on 4 vCPUs (AMD EPYC).", "r²SCAN single point with density of states (4 atoms, 2,744 k-points): 15 s on 4 vCPUs (AMD EPYC).", "r²SCAN+SOC single point with density of states (4 atoms, 2,744 k-points): 12 s on 16 vCPUs (AMD EPYC).", "Together these used 12 vCPU-minutes."]}}